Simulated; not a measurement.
{"formula": "La2NiGaO6", "space_group": "P2_1/c", "property": "magnetic ordering temperature, exchange couplings and magnons", "method": {"name": "r²SCAN+U (U = 2.4 eV on Ni) fit to collinear orders' energies, with a classical Monte Carlo", "program": "The DFT code and UppASD 6.0.2", "known_error": "On oxides and fluorides with a U it was mostly too low, and came within a quarter of the measured ordering temperature for 7 of 9 in our first test but only 1 of 11 in a second, where it gave 0.1 to 2 times the measured one, and it was far too high for a ferromagnetic iodide."}, "notes": ["The couplings are from the energies of collinear orders, with the relaxed crystal held. 17 runs were made, in cells of up to 40 atoms. The k-meshes have 45 to 90 points.", "The Curie–Weiss temperature is much rougher than an ordering temperature, and can have the wrong sign where couplings compete.", "A coupling's neighbours are the number of such pairs that an atom of its first site has, on average.", "With the same couplings, quantum spins S would have mean-field and Curie–Weiss temperatures (S + 1)/S times as large as these classical ones.", "With a U the couplings and magnons may still be too strong. Classical spins order too low, which can hide that in the temperature.", "The remaining notes are on the crystal's structure and ground state.", "In our tests on oxides, the gap in r²SCAN with a U missed measured ones by 0.5 eV on average, and was about as often too wide as too narrow.", "r²SCAN+U can choose the wrong magnetic order, or give one to a crystal that really has none."], "caution": "Some of these results are doubtful; see the notes after them.", "structure": {"cell": {"a": 5.463, "b": 5.41, "c": 9.51, "beta": 123.74}, "sites": [["La", "4e", 0.2416, 0.0173, 0.7476], ["Ni", "2a", 0, 0, 0], ["Ga", "2d", 0.5, 0, 0.5], ["O", "4e", 0.1869, 0.2346, 0.4629], ["O", "4e", 0.225, 0.7259, 0.4619], ["O", "4e", 0.3274, 0.0046, 0.2606]], "relaxed_in": "r²SCAN+U (U = 2.4 eV on Ni)", "starting_structure": "a calculated one from the Alexandria database"}, "values": {"curie_temperature_K": 69, "mean_field_temperature_K": 88, "curie_weiss_temperature_K": 88, "model_keeps_the_order": true, "magnon_bandwidth_meV": 75, "spin_wave_stiffness_meV_Å2": 225, "exchange_stiffness_pJ_per_m": 0.77, "mean_spins_with_what_they_induce_μB": {"Ni": 1.0}, "chief_couplings": [{"pair": "Ni–Ni", "distance_Å": 5.41, "neighbours": 2, "J_meV": 1.22}, {"pair": "Ni–Ni", "distance_Å": 5.47, "neighbours": 4, "J_meV": 2.58}, {"pair": "Ni–Ni", "distance_Å": 5.47, "neighbours": 2, "J_meV": 0.79}, {"pair": "Ni–Ni", "distance_Å": 5.56, "neighbours": 4, "J_meV": 2.11}]}, "ground_state": {"method": "r²SCAN+U", "program": "dft", "energy_above_hull_meV_per_atom": 27, "magnetic_order": "ferromagnetic"}, "notes_on_the_results": {"notes": ["They are fitted to E = −Σ J e·e over pairs of unit vectors, so a positive J favours parallel spins. There are 6 couplings, out to 7.9 Å, which take in those of longer bonds. Of the couplings, 2 are too small to tell from none, and taken as none. The fit has no separate term for one bond within that reach, at 7.69 Å, so its coupling is either missing or taken in by others. The fit misses the energies by 0.52 meV per spin, where those energies span 19 meV per spin. So large a misfit could hide weak couplings that matter, so the results are rough.", "All of one atom's couplings add up to: Ni +22.8 meV.", "In the model this order is stable against every small turn, so no spiral, canting or other order lies lower.", "The magnons are from linear spin-wave theory without anisotropy. Their stiffness is the geometric mean of three principal values that run from 180 to 300 meV Å².", "The remaining notes are on the crystal's structure and ground state.", "The gap depends on the magnetic order: on the k-points of the final runs in r²SCAN+U, an order with opposed spins at +10.4 meV per Ni has a gap about 0.4 eV wider than the given order's."]}, "run_times": {"this_property": ["r²SCAN+U single point, 17 runs (spin-polarised): from 14 s (20 atoms, 90 k-points) to 35 s (40 atoms, 54 k-points) on 16 vCPUs (AMD EPYC), summing to 6.9 min.", "UppASD, classical Heisenberg Monte Carlo temperature scan with the model's ground state and spin waves (2 spins and 12 couplings per cell, supercells of some thousands of spins): 15 s on 16 vCPUs (Intel Xeon).", "Together these used 1.9 vCPU-hours."]}}